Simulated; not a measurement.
{"material": "amorphous Si₆₁Ba₂₆La₁₃ oxynitride with 13% N", "family": "silicate glasses and oxynitrides", "design": {"base": "Si", "second": "Ba", "second_percent": 26, "third": "La", "third_percent": 13, "fourth": null, "fourth_percent": 0, "nitrogen": 13}, "nominal_atomic_percent": {"Ba": 10.11, "La": 5.05, "N": 7.95, "O": 53.18, "Si": 23.71}, "method": "One cell of this glass, which learned potentials quenched from the melt and DFT then relaxed. One cell's values scatter about the glass's. Springs kept the hot anions from pairing. So fast a quench leaves more disorder than a real glass has, and the composition may really crystallise or unmix. VASP then calculated the cells in r²SCAN+rVV10 at one k-point, without spin. A cell counts as relaxed if no force is over 0.15 eV/Å. A learned potential proposes how the ions follow a strain or a field, and directions in which it slides are pinned. That can leave one cell's modulus a fifth too high. The moduli are Voigt's averages, an upper bound. Neighbours are counted within 1.32 times the cation's usual distance to its three nearest anions, and their means are over the cations. The mean bond length averages each kind of bond's median. The formation energy is from the elements' crystals and molecules, whose runs had their own cutoff and k-meshes, with no correction. The electrons' responses are plain r²SCAN's. The spectrum is of independent electrons on a finer mesh, with the empty bands raised by HSE06's shift. Tauc's line is fitted where α is 30,000 to 200,000 per cm, and no gap is given where it ends well below the cells' lowest transitions. The index is at 633 nm, from ε∞ in a finite field, with that spectrum's dispersion.", "check_against_measurements": {"summary": "Against measurements on dense films and bulk glasses of oxides and oxynitrides, this method's mean error, and its root-mean-square error in a change, were: density 1% low and 5% (45 cases); Young's modulus 18% low and 21% (29 cases); index 1% high and 3% (34 cases); dielectric constant κ 3% low and 37% (76 cases); Tauc gap 13% low and 23% (31 cases, and 1 with no value). Over amorphous materials of all sorts, they were 1% high and 2% for 50 bond lengths, and 1% high and 13% for 53 coordination numbers. No formation energy or thermal conductivity was compared.", "properties": {"density": {"bar": "met", "least_change_taken_as_resolved": "12%"}, "Young's modulus": {"bar": "missed, with an error in a change of 21% (23% among films), against a bar of 11% and 64% for predicting no change", "least_change_taken_as_resolved": "26%"}, "refractive index": {"bar": "missed, with an error in a change of 4.1% among films, against a bar of 3.5% and 19% for predicting no change", "least_change_taken_as_resolved": "7%"}, "dielectric constant κ": {"bar": "missed, with an error in a change of 37% (45% among films), against a bar of 15% and 90% for predicting no change", "least_change_taken_as_resolved": "57%"}, "Tauc gap": {"bar": "missed, with an error in a change of 23%, against a bar of 9% and 39% for predicting no change", "least_change_taken_as_resolved": "26%"}, "mean bond length": {"bar": "missed, with an error in a change of 2.7% among films, against a bar of 2% and 22% for predicting no change", "least_change_taken_as_resolved": "4%"}, "mean coordination number": {"bar": "missed, with an error in a change of 13% (15% among films), against a bar of 10% and 69% for predicting no change", "least_change_taken_as_resolved": "17%"}}}, "atoms_in_the_cell": {"Ba": 10, "La": 6, "N": 8, "O": 55, "Si": 24}, "density_g_per_cm3": 4.026, "youngs_modulus_gpa": 62.679, "mean_coordination": 5.125, "mean_bond_length_angstrom": 2.199, "formation_energy_ev_per_atom": -2.966, "static_dielectric_constant": 10.161, "refractive_index": 1.73, "tauc_gap_ev": 5.259, "bulk_modulus_gpa": 56.019, "shear_modulus_gpa": 23.859, "electronic_dielectric_constant": 2.936, "hse06_gap_between_levels_at_gamma_ev": 4.545, "failures": [], "structure_from_the_learned_potential": {"cubic_cell_side_angstrom": 11.711, "positions_angstrom": {"Ba": [[1.753, 6.197, 7.687], [8.783, 8.635, 7.13], [1.959, 1.683, 1.238], [6.14, 5.786, 8.805], [1.582, 9.356, 1.746], [11.453, 2.641, 9.664], [2.229, 5.702, 11.648], [9.34, 6.315, 3.111], [5.241, 0.074, 7.946], [8.992, 2.121, 5.218]], "La": [[6.312, 2.298, 11.3], [0.785, 11.416, 6.828], [3.442, 2.748, 5.59], [7.639, 9.54, 0.621], [5.38, 0.572, 3.289], [5.115, 8.196, 2.973]], "N": [[5.085, 3.15, 3.66], [9.809, 11.541, 11.378], [4.162, 0.406, 5.248], [4.961, 6.485, 11.532], [5.954, 4.426, 1.634], [8.305, 0.046, 1.959], [2.593, 10.495, 8.849], [11.175, 4.723, 7.756]], "O": [[5.25, 9.055, 0.845], [9.629, 8.517, 1.278], [10.225, 1.945, 1.236], [4.445, 2.072, 10.215], [4.353, 8.905, 10.137], [2.815, 7.35, 2.942], [6.843, 9.832, 3.025], [9.534, 4.453, 0.736], [4.988, 4.553, 6.516], [4.745, 1.906, 1.334], [9.459, 4.512, 9.814], [3.737, 10.399, 3.186], [9.716, 6.742, 11.093], [0.149, 11.268, 9.511], [8.823, 1.7, 9.541], [1.791, 11.046, 11.606], [10.877, 9.031, 10.693], [4.437, 9.254, 5.311], [5.567, 7.105, 6.273], [1.671, 3.986, 6.412], [10.996, 11.338, 2.252], [7.412, 5.319, 11.279], [7.408, 1.37, 7.328], [3.352, 6.104, 5.188], [6.206, 9.388, 7.329], [7.103, 0.032, 10.608], [3.384, 1.95, 7.809], [9.269, 10.188, 4.039], [2.436, 3.853, 9.58], [11.182, 3.783, 5.143], [1.564, 2.671, 3.764], [1.214, 5.345, 3.741], [7.349, 0.261, 4.482], [6.826, 8.265, 10.61], [8.669, 6.212, 7.964], [11.415, 9.293, 6.593], [11.671, 9.398, 3.891], [3.728, 8.286, 7.696], [10.227, 7.501, 5.118], [3.154, 3.961, 1.569], [6.75, 3.254, 9.228], [11.066, 0.178, 4.905], [8.773, 3.566, 7.55], [5.745, 5.766, 4.106], [1.986, 1.289, 9.931], [11.647, 2.045, 7.115], [0.244, 7.315, 0.76], [7.836, 4.147, 3.808], [2.024, 10.383, 5.33], [6.985, 6.937, 1.728], [0.339, 3.575, 0.297], [1.211, 7.498, 5.179], [9.317, 10.709, 9.17], [11.051, 3.952, 2.726], [2.067, 7.753, 9.653]], "Si": [[5.304, 8.127, 11.181], [10.763, 3.483, 1.215], [2.145, 6.588, 4.179], [4.922, 5.786, 5.534], [3.511, 10.62, 4.826], [9.033, 5.303, 11.146], [6.318, 4.328, 3.397], [10.785, 10.771, 3.82], [10.602, 7.881, 0.164], [3.066, 8.894, 9.142], [9.574, 4.912, 8.161], [11.541, 8.404, 5.244], [7.849, 2.478, 8.355], [4.994, 8.596, 6.705], [4.562, 3.415, 2.021], [0.53, 3.869, 3.88], [8.613, 0.187, 10.13], [6.269, 5.873, 0.714], [0.128, 3.601, 6.666], [10.615, 10.532, 10.238], [3.117, 2.421, 9.328], [7.974, 10.945, 3.42], [9.808, 0.363, 1.324], [1.802, 11.346, 10.041]]}}, "structure_relaxed_by_dft": {"cubic_cell_side_angstrom": 11.689, "positions_angstrom": {"Ba": [[1.713, 6.218, 7.691], [8.764, 8.638, 7.122], [1.963, 1.658, 1.265], [6.134, 5.768, 8.781], [1.595, 9.336, 1.728], [11.404, 2.625, 9.638], [2.21, 5.678, 11.628], [9.365, 6.286, 3.102], [5.214, 0.067, 7.988], [8.998, 2.123, 5.199]], "La": [[6.282, 2.308, 11.299], [0.802, 11.4, 6.793], [3.446, 2.762, 5.628], [7.62, 9.521, 0.625], [5.365, 0.571, 3.324], [5.101, 8.182, 2.961]], "N": [[5.089, 3.159, 3.68], [9.779, 11.484, 11.357], [4.096, 0.404, 5.26], [4.953, 6.476, 11.497], [5.942, 4.418, 1.636], [8.303, 0.067, 1.968], [2.586, 10.507, 8.827], [11.149, 4.716, 7.749]], "O": [[5.2, 9.041, 0.83], [9.629, 8.533, 1.262], [10.254, 1.918, 1.19], [4.385, 2.148, 10.252], [4.363, 8.904, 10.078], [2.814, 7.343, 2.939], [6.818, 9.831, 3.012], [9.526, 4.432, 0.732], [5.026, 4.546, 6.513], [4.735, 1.893, 1.372], [9.436, 4.5, 9.791], [3.72, 10.392, 3.166], [9.699, 6.729, 11.074], [0.128, 11.27, 9.468], [8.809, 1.687, 9.524], [1.734, 11.035, 11.576], [10.888, 8.995, 10.642], [4.439, 9.237, 5.279], [5.562, 7.106, 6.263], [1.675, 4.023, 6.39], [10.999, 11.285, 2.229], [7.396, 5.3, 11.263], [7.391, 1.338, 7.318], [3.367, 6.065, 5.169], [6.189, 9.394, 7.32], [7.076, 0.032, 10.6], [3.377, 1.966, 7.821], [9.252, 10.145, 4.015], [2.382, 3.894, 9.536], [11.164, 3.794, 5.134], [1.571, 2.646, 3.778], [1.223, 5.331, 3.709], [7.344, 0.261, 4.491], [6.819, 8.263, 10.588], [8.63, 6.201, 7.939], [11.405, 9.27, 6.596], [11.645, 9.333, 3.878], [3.698, 8.293, 7.658], [10.211, 7.456, 5.144], [3.139, 3.954, 1.589], [6.725, 3.234, 9.212], [11.061, 0.152, 4.877], [8.752, 3.549, 7.533], [5.775, 5.77, 4.102], [1.959, 1.313, 9.92], [11.662, 2.047, 7.092], [0.25, 7.287, 0.769], [7.859, 4.132, 3.781], [2.003, 10.294, 5.3], [6.97, 6.938, 1.724], [0.365, 3.575, 0.279], [1.217, 7.454, 5.189], [9.285, 10.674, 9.142], [11.044, 3.917, 2.716], [2.057, 7.766, 9.647]], "Si": [[5.284, 8.118, 11.144], [10.764, 3.468, 1.198], [2.154, 6.565, 4.175], [4.941, 5.776, 5.523], [3.483, 10.587, 4.808], [9.015, 5.288, 11.125], [6.332, 4.323, 3.389], [10.772, 10.715, 3.794], [10.594, 7.868, 0.157], [3.054, 8.903, 9.113], [9.545, 4.904, 8.139], [11.526, 8.367, 5.251], [7.829, 2.459, 8.339], [4.982, 8.594, 6.687], [4.553, 3.417, 2.05], [0.54, 3.857, 3.875], [8.588, 0.174, 10.112], [6.253, 5.864, 0.713], [0.136, 3.615, 6.656], [10.594, 10.499, 10.206], [3.076, 2.456, 9.329], [7.963, 10.932, 3.415], [9.805, 0.346, 1.318], [1.772, 11.348, 10.011]]}}, "run_times": ["melt and quench on the learned potential PET-MAD-S 1.6 (with VASP's single points, to correct its pressure), 6 runs (98 to 105 atoms): 3,929 to 4,624 s each on 4 vCPUs (Intel Xeon).", "r²SCAN+rVV10 relaxation in VASP, 6 runs (98 to 105 atoms): 547 to 5,427 s each on 16 vCPUs (AMD EPYC, Intel Xeon).", "r²SCAN response to a field in VASP, 4 runs (98 to 103 atoms): 2,306 to 3,253 s each on 16 vCPUs (AMD EPYC).", "r²SCAN+rVV10 force constants in VASP, 4 runs (98 to 103 atoms): 709 to 1,136 s each on 16 vCPUs (AMD EPYC, Intel Xeon).", "r²SCAN+rVV10 elastic constants in VASP, 6 runs (98 to 105 atoms): 832 to 2,032 s each on 16 vCPUs (AMD EPYC, Intel Xeon).", "HSE06 levels in VASP, 4 runs (98 to 103 atoms): 182 to 338 s each on 16 vCPUs (AMD EPYC, Intel Xeon).", "r²SCAN optical spectrum in VASP, 4 runs (98 to 103 atoms): 693 to 1,258 s each on 16 vCPUs (AMD EPYC, Intel Xeon).", "r²SCAN response to a field in VASP (again, by damped steps, as the Born charges had missed their sum rule) (98 atoms): 1,261 s on 16 vCPUs (Intel Xeon)."]}